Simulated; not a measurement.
{"formula": "Ca2GaRhO5", "space_group": "Cmc2_1", "property": "electric field gradients and quadrupole couplings", "method": {"name": "r²SCAN", "program": "dft", "known_error": "In our tests on 74 crystals, 83 quadrupole couplings of various elements lay typically 10% from the measured ones, and within 25% four times in five, though small ones can be far off."}, "notes": ["The gradients are for atoms at rest. Vzz is the tensor's principal value of largest size. A coupling is the size of eQVzz/h, for the isotope's tabulated quadrupole moment Q (Stone, IAEA, INDC(NDS)-0833, 2021). A site's number counts its element's sites in the structure's order.", "The remaining notes are on the crystal's structure and ground state.", "In our tests on compounds of Rh, Ir, Pd, Pt or Au with oxygen or a halogen, the gap in r²SCAN was typically 30 to 50% narrower than HSE06's, which may itself be too wide."], "caution": "Some of these results are doubtful; see the notes after them.", "values": {"sites": {"Ca1": {"Vzz_1e21_V_per_m2": -4.36, "asymmetry": 0.53, "isotope": "43Ca", "quadrupole_coupling_size_MHz": 4.3, "highest_NQR_line_MHz": 0.896}, "Ca2": {"Vzz_1e21_V_per_m2": -1.64, "asymmetry": 0.73, "isotope": "43Ca", "quadrupole_coupling_size_MHz": 1.61, "highest_NQR_line_MHz": 0.326}, "Ga": {"Vzz_1e21_V_per_m2": -6.05, "asymmetry": 0.83, "Vzz_axis": "towards a neighbouring O", "isotope": "69Ga", "quadrupole_coupling_size_MHz": 25.0, "highest_NQR_line_MHz": 13.8}, "Rh": {"Vzz_1e21_V_per_m2": -2.36, "asymmetry": 0.17}, "O1": {"Vzz_1e21_V_per_m2": -5.72, "asymmetry": 0.16, "isotope": "17O", "quadrupole_coupling_size_MHz": 3.54, "highest_NQR_line_MHz": 1.06}, "O2": {"Vzz_1e21_V_per_m2": -10.7, "asymmetry": 0.46, "isotope": "17O", "quadrupole_coupling_size_MHz": 6.6, "highest_NQR_line_MHz": 1.91}, "O3": {"Vzz_1e21_V_per_m2": -5.85, "asymmetry": 0.96, "isotope": "17O", "quadrupole_coupling_size_MHz": 3.62, "highest_NQR_line_MHz": 0.965}, "O4": {"Vzz_1e21_V_per_m2": 10.8, "asymmetry": 0.08, "isotope": "17O", "quadrupole_coupling_size_MHz": 6.69, "highest_NQR_line_MHz": 2.0}, "O5": {"Vzz_1e21_V_per_m2": 5.64, "asymmetry": 0.39, "isotope": "17O", "quadrupole_coupling_size_MHz": 3.49, "highest_NQR_line_MHz": 1.02}}}, "structure": {"cell": {"a": 3.219, "b": 12.875, "c": 10.188}, "sites": [["Ca", "4a", 0, 0.0976, 0], ["Ca", "4a", 0, 0.1455, 0.3691], ["Ga", "4a", 0, 0.466, 0.2206], ["Rh", "4a", 0, 0.2193, 0.642], ["O", "4a", 0, 0.0616, 0.6294], ["O", "4a", 0, 0.2726, 0.011], ["O", "4a", 0, 0.3085, 0.2651], ["O", "4a", 0, 0.3823, 0.6697], ["O", "4a", 0, 0.4961, 0.8931]], "relaxed_in": "r²SCAN", "starting_structure": "a calculated one from the Alexandria database"}, "ground_state": {"method": "r²SCAN", "program": "dft", "energy_above_hull_meV_per_atom": 28, "magnetic_order": "none"}, "notes_on_the_results": {"notes": ["By Löwdin's projections, Ga's p orbital along the axis of Vzz holds 0.45 electrons, and the two across it 0.45 each on average. These counts move charge from anions to cations, so they compare only between sites with like neighbours, and to about 0.03 electron. In our tests an imbalance of under 0.2 electron followed the gradient poorly.", "Where the asymmetry is near 1, Vzz's sign and axis say little."]}, "run_times": {"this_property": ["r²SCAN single point with electric field gradients (18 atoms, 180 k-points): 33 s on 4 vCPUs (AMD EPYC).", "r²SCAN single point (18 atoms, 180 k-points): 53 s on 4 vCPUs (AMD EPYC).", "Together these used 5.7 vCPU-minutes."]}}